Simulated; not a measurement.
{"formula": "HfZrMnIr", "space_group": "F-43m", "property": "relaxed structure and formation energy", "method": {"name": "r²SCAN", "program": "dft", "known_error": "On alloys and other crystals with few anions or none in our tests, it missed measured formation enthalpies by 0.05 eV per atom and volumes by 1.5% on average. Its competing phases and elements may have used any of our builds. Put on one zero, their energies agreed within 0.13 meV per atom in nine of ten, but about one magnetic run in fifty ended in another state."}, "notes": ["A learned potential took the relaxation's first steps, and DFT finished it. No distortion of lower symmetry was looked for, except any that an order of spins or orbitals brings, so the crystal may be unstable against one.", "The values with spin–orbit coupling rest on a further run, with no atom moved. All the others leave it out.", "The hull is built from a list of measured and predicted phases of these elements, in the same method. Most of those were relaxed by a learned potential and then loosely by DFT, which in a few left the potential's cell as it was.", "In our tests the cohesive energies of 22 transition metals missed by 0.4 eV per atom on average, and a compound carries its elements' errors in proportion.", "The states at the Fermi level are averaged over about 0.1 eV.", "Our list of phases has no other structure of this formula, so none was compared."], "structure": {"cell": {"a": 6.443}, "sites": [["Hf", "4a", 0, 0, 0], ["Zr", "4b", 0.5, 0.5, 0.5], ["Mn", "4c", 0.25, 0.25, 0.25], ["Ir", "4d", 0.75, 0.75, 0.75]], "relaxed_in": "r²SCAN", "before_relaxation": {"source": "a calculated one from the Alexandria database", "space_group": "F-43m", "cell": {"a": 6.471}, "sites": [["Hf", "4a", 0, 0, 0], ["Zr", "4b", 0.5, 0.5, 0.5], ["Mn", "4c", 0.25, 0.25, 0.25], ["Ir", "4d", 0.75, 0.75, 0.75]]}}, "values": {"formation_energy_eV_per_atom": -0.545, "energy_above_hull_meV_per_atom": 94, "cohesive_energy_eV_per_atom": 6.15, "band_gap_eV": 0.0, "states_at_fermi_level_per_eV_per_atom": 0.19, "unenhanced_sommerfeld_coefficient_mJ_per_K2_per_mol_of_atoms": 0.44, "density_g_per_cm3": 12.83, "volume_Å3_per_atom": 16.72, "magnetic_order": "none", "list_of_orders": [{"order": "no moments", "energy_meV_per_magnetic_atom": 0}, {"order": "parallel spins (2.7 μB on Mn)", "energy_meV_per_magnetic_atom": 224}], "formation_energy_with_spin_orbit_eV_per_atom": -0.554, "band_gap_with_spin_orbit_eV": 0.0, "states_at_fermi_level_with_spin_orbit_per_eV_per_atom": 0.19, "dimensions_of_bonding": 3, "is_polar": false, "nearest_neighbours_Å": {"Hf–Mn": 2.79, "Zr–Ir": 2.79, "Zr–Mn": 2.79}, "neighbours": {"Hf": "4 Mn at 2.79 Å, 4 Ir at 2.79 Å and 6 Zr at 3.22 Å", "Zr": "4 Mn at 2.79 Å, 4 Ir at 2.79 Å and 6 Hf at 3.22 Å", "Mn": "4 Hf at 2.79 Å, 4 Zr at 2.79 Å and 6 Ir at 3.22 Å", "Ir": "4 Zr at 2.79 Å, 4 Hf at 2.79 Å and 6 Mn at 3.22 Å"}, "lowest_mixture_of_other_formulas": [{"formula": "Zr2Mn3Ir", "space_group": "R-3m", "share_of_atoms": 0.5, "formation_energy_eV_per_atom": -0.467, "structure_is_from": "Alexandria"}, {"formula": "Hf2Ir", "space_group": "Pnma", "share_of_atoms": 0.25, "formation_energy_eV_per_atom": -0.812, "structure_is_from": "OQMD"}, {"formula": "HfZrIr", "space_group": "Pnma", "share_of_atoms": 0.25, "formation_energy_eV_per_atom": -0.811, "structure_is_from": "OQMD"}], "energy_above_that_mixture_meV_per_atom": 94}, "notes_on_the_results": {"notes": ["The formation energy is relative to hcp Hf, ω-Zr (lower in r²SCAN than its usual form), antiferromagnetic δ-Mn (lower in r²SCAN than its usual form) and fcc Ir.", "This is the lowest state found from five collinear starts. The list's distances and energies, per Mn, are from rougher runs with fewer k-points, on the structure relaxed from parallel spins. With the two compared states relaxed and with the full k-points, this state lies 147 meV per Mn below parallel spins.", "Its electrons could fill whole bands, but these overlap the next by at least 0.76 eV."]}, "run_times": {"relaxation_and_ground_state": ["The learned potential PET-OMat, first guess at the structure, which DFT may not use (4 atoms): 9 s on 4 vCPUs (AMD EPYC).", "r²SCAN single point, 4 runs (4 atoms, spin-polarised): from 8 s (5×5×5 k-mesh) to 13 s (8×8×8 k-mesh, light settings) on 4 vCPUs (AMD EPYC), summing to 42 s.", "r²SCAN relaxation, 4 runs (4 atoms): from 14 s (8×8×8 k-mesh, spin-polarised, 4 steps) to 18 s (15×15×15 k-mesh, 4 steps) on 4 vCPUs (AMD EPYC), summing to 66 s.", "r²SCAN relaxation, 2 runs (spin-polarised): 12 s (4 atoms, 14×14×14 k-mesh, 4 steps) and 22 s (8 atoms, 256 k-points, 7 steps) on 16 vCPUs (AMD EPYC).", "r²SCAN single point, 9 runs: from 5 s (4 atoms, 8×8×8 k-mesh, light settings) to 68 s (16 atoms, 128 k-points, spin-polarised, light settings) on 4 vCPUs (AMD EPYC), summing to 4.0 min.", "r²SCAN single point with band energies, 4 runs (4 atoms, 9×9×9 k-mesh): from 6 s (bands at 22 k-points) to 14 s (bands at 335 k-points) on 4 vCPUs (AMD EPYC), summing to 36 s.", "r²SCAN single point with density of states (4 atoms, 13×13×13 k-mesh): 12 s on 4 vCPUs (AMD EPYC).", "r²SCAN+SOC single point with density of states (4 atoms, 13×13×13 k-mesh): 17 s on 16 vCPUs (AMD EPYC).", "Together these used 41 vCPU-minutes."]}}